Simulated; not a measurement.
{"material": "amorphous La₅₃Al₃₄Ta₁₃ oxide", "family": "amorphous high-κ oxides", "design": {"base": "La", "second": "Al", "second_percent": 34, "third": "Ta", "third_percent": 13, "fourth": null, "fourth_percent": 0, "nitrogen": 0}, "nominal_atomic_percent": {"Al": 12.93, "La": 20.15, "O": 61.98, "Ta": 4.94}, "method": "One cell of this glass, which learned potentials quenched from the melt and DFT then relaxed. One cell's values scatter about the glass's. Springs kept the hot anions from pairing. So fast a quench leaves more disorder than a real glass has, and the composition may really crystallise or unmix. VASP then calculated the cells in r²SCAN+rVV10 at one k-point, without spin. A cell counts as relaxed if no force is over 0.15 eV/Å. A learned potential proposes how the ions follow a strain or a field, and directions in which it slides are pinned. That can leave one cell's modulus a fifth too high. The moduli are Voigt's averages, an upper bound. Neighbours are counted within 1.32 times the cation's usual distance to its three nearest anions, and their means are over the cations. The mean bond length averages each kind of bond's median. The formation energy is from the elements' crystals and molecules, whose runs had their own cutoff and k-meshes, with no correction. The electrons' responses are plain r²SCAN's. The spectrum is of independent electrons on a finer mesh, with the empty bands raised by HSE06's shift. Tauc's line is fitted where α is 30,000 to 200,000 per cm, and no gap is given where it ends well below the cells' lowest transitions. The index is at 633 nm, from ε∞ in a finite field, with that spectrum's dispersion.", "check_against_measurements": {"summary": "Against measurements on dense films and bulk glasses of oxides and oxynitrides, this method's mean error, and its root-mean-square error in a change, were: density 1% low and 5% (45 cases); Young's modulus 18% low and 21% (29 cases); index 1% high and 3% (34 cases); dielectric constant κ 3% low and 37% (76 cases); Tauc gap 13% low and 23% (31 cases, and 1 with no value). Over amorphous materials of all sorts, they were 1% high and 2% for 50 bond lengths, and 1% high and 13% for 53 coordination numbers. No formation energy or thermal conductivity was compared.", "properties": {"density": {"bar": "met", "least_change_taken_as_resolved": "12%"}, "Young's modulus": {"bar": "missed, with an error in a change of 21% (23% among films), against a bar of 11% and 64% for predicting no change", "least_change_taken_as_resolved": "26%"}, "refractive index": {"bar": "missed, with an error in a change of 4.1% among films, against a bar of 3.5% and 19% for predicting no change", "least_change_taken_as_resolved": "7%"}, "dielectric constant κ": {"bar": "missed, with an error in a change of 37% (45% among films), against a bar of 15% and 90% for predicting no change", "least_change_taken_as_resolved": "57%"}, "Tauc gap": {"bar": "missed, with an error in a change of 23%, against a bar of 9% and 39% for predicting no change", "least_change_taken_as_resolved": "26%"}, "mean bond length": {"bar": "missed, with an error in a change of 2.7% among films, against a bar of 2% and 22% for predicting no change", "least_change_taken_as_resolved": "4%"}, "mean coordination number": {"bar": "missed, with an error in a change of 13% (15% among films), against a bar of 10% and 69% for predicting no change", "least_change_taken_as_resolved": "17%"}}}, "known_limit": "In the comparison with measurements, five of nine films with much La or Zr had a calculated κ of 1.6 to 1.8 times the measured one, though two of LaLuO₃ had a third too little. So a rise in κ that comes from adding either may not be real.", "atoms_in_the_cell": {"Al": 12, "La": 21, "O": 62, "Ta": 5}, "density_g_per_cm3": 5.855, "youngs_modulus_gpa": 91.881, "mean_coordination": 6.026, "mean_bond_length_angstrom": 2.286, "formation_energy_ev_per_atom": -3.525, "bulk_modulus_gpa": 95.1, "shear_modulus_gpa": 34.31, "failures": [], "structure_from_the_learned_potential": {"cubic_cell_side_angstrom": 11.349, "positions_angstrom": {"Al": [[2.065, 9.364, 2.265], [3.934, 7.289, 0.762], [6.914, 10.065, 1.176], [5.282, 1.522, 5.703], [0.249, 0.205, 7.719], [8.621, 0.86, 0.176], [4.803, 10.816, 10.557], [0.174, 2.437, 5.86], [10.964, 7.535, 2.977], [2.335, 4.368, 11.188], [2.2, 9.544, 10.634], [4.501, 2.206, 0.364]], "La": [[0.537, 4.012, 3.044], [5.517, 4.503, 3.078], [11.217, 0.074, 2.89], [6.351, 4.253, 7.572], [9.271, 9.295, 5.626], [5.84, 7.461, 5.54], [3.668, 9.948, 7.427], [7.098, 7.904, 9.022], [3.16, 3.983, 5.758], [3.347, 6.491, 8.913], [7.81, 7.181, 1.963], [2.163, 7.45, 5.101], [0.348, 2.027, 11.238], [8.511, 1.695, 4.932], [3.096, 1.913, 8.744], [9.336, 2.525, 8.761], [4.977, 10.48, 3.436], [6.958, 0.07, 8.017], [9.335, 5.699, 5.444], [10.239, 9.471, 11.048], [10.411, 5.806, 10.987]], "O": [[5.199, 10.216, 0.795], [10.527, 1.286, 6.72], [7.918, 9.045, 0.159], [10.002, 2.239, 2.765], [8.453, 0.521, 9.811], [7.446, 9.304, 7.042], [6.807, 9.206, 2.774], [9.792, 4.925, 2.172], [5.239, 3.78, 0.475], [3.119, 10.868, 9.957], [2.063, 4.356, 9.422], [4.068, 9.135, 5.177], [7.698, 2.285, 7.134], [10.445, 3.587, 5.048], [4.128, 3.951, 7.825], [7.265, 3.808, 9.729], [10.675, 7.469, 6.456], [3.126, 5.84, 0.139], [9.726, 8.071, 9.17], [7.464, 6.253, 6.899], [7.474, 3.055, 3.347], [4.836, 7.725, 7.623], [9.62, 11.111, 4.392], [0.519, 6.476, 9.067], [2.537, 10.92, 3.003], [5.585, 6.625, 0.97], [1.221, 1.931, 4.54], [9.443, 7.644, 3.877], [1.96, 0.225, 7.392], [3.407, 8.262, 10.677], [7.495, 0.351, 1.352], [5.076, 1.22, 10.398], [10.231, 0.235, 0.698], [1.219, 3.083, 7.147], [1.309, 9.855, 0.773], [6.966, 6.062, 3.955], [0.054, 0.999, 9.276], [5.665, 9.994, 9.246], [0.525, 6.241, 3.78], [4.838, 0.964, 7.337], [4.342, 1.509, 1.994], [2.855, 2.657, 11.174], [10.185, 4.684, 7.451], [0.699, 8.919, 3.338], [1.308, 1.743, 1.985], [10.911, 3.89, 9.725], [7.345, 4.721, 1.419], [1.902, 8.307, 7.354], [9.024, 2.622, 0.23], [1.764, 5.634, 6.827], [5.463, 3.259, 5.414], [0.796, 4.352, 0.712], [0.81, 9.182, 9.635], [3.293, 8.141, 2.206], [3.051, 3.542, 3.313], [10.827, 9.983, 7.398], [5.626, 5.944, 9.535], [8.06, 6.23, 10.831], [6.506, 0.399, 5.148], [3.875, 1.14, 4.722], [4.039, 5.989, 4.905], [10.468, 7.595, 1.267]], "Ta": [[6.493, 5.02, 10.96], [0.597, 4.723, 8.111], [8.714, 3.416, 1.971], [0.026, 8.209, 8.089], [2.836, 1.612, 3.172]]}}, "structure_relaxed_by_dft": {"cubic_cell_side_angstrom": 11.337, "positions_angstrom": {"Al": [[2.076, 9.355, 2.264], [3.93, 7.276, 0.749], [6.9, 10.044, 1.18], [5.281, 1.524, 5.704], [0.239, 0.206, 7.714], [8.591, 0.863, 0.192], [4.793, 10.791, 10.547], [0.169, 2.433, 5.857], [10.967, 7.536, 2.973], [2.336, 4.355, 11.179], [2.189, 9.538, 10.622], [4.504, 2.191, 0.367]], "La": [[0.533, 4.006, 3.039], [5.513, 4.487, 3.085], [11.216, 0.059, 2.893], [6.332, 4.263, 7.56], [9.248, 9.28, 5.615], [5.848, 7.464, 5.512], [3.665, 9.935, 7.391], [7.091, 7.877, 8.998], [3.155, 3.964, 5.756], [3.33, 6.475, 8.888], [7.823, 7.163, 1.961], [2.168, 7.427, 5.091], [0.326, 2.032, 11.243], [8.502, 1.7, 4.922], [3.057, 1.9, 8.749], [9.298, 2.547, 8.775], [4.991, 10.497, 3.435], [6.937, 0.07, 8.033], [9.329, 5.688, 5.417], [10.218, 9.479, 11.022], [10.403, 5.837, 10.963]], "O": [[5.183, 10.189, 0.802], [10.507, 1.288, 6.719], [7.912, 9.038, 0.165], [10.005, 2.237, 2.743], [8.449, 0.502, 9.813], [7.434, 9.308, 7.023], [6.805, 9.192, 2.783], [9.772, 4.946, 2.196], [5.231, 3.766, 0.49], [3.113, 10.857, 9.939], [2.045, 4.318, 9.416], [4.087, 9.14, 5.158], [7.695, 2.297, 7.124], [10.427, 3.585, 5.046], [4.113, 3.976, 7.818], [7.23, 3.795, 9.717], [10.692, 7.466, 6.428], [3.137, 5.826, 0.11], [9.725, 8.03, 9.172], [7.468, 6.26, 6.891], [7.464, 3.047, 3.344], [4.817, 7.707, 7.584], [9.618, 11.101, 4.393], [0.542, 6.467, 9.042], [2.546, 10.91, 3.008], [5.581, 6.606, 0.951], [1.237, 1.962, 4.542], [9.441, 7.644, 3.867], [1.951, 0.216, 7.372], [3.396, 8.255, 10.656], [7.455, 0.354, 1.358], [5.077, 1.204, 10.389], [10.196, 0.23, 0.722], [1.221, 3.067, 7.145], [1.306, 9.856, 0.777], [6.987, 6.04, 3.962], [0.087, 1.0, 9.278], [5.664, 9.961, 9.246], [0.536, 6.234, 3.765], [4.834, 1.0, 7.343], [4.354, 1.498, 1.997], [2.851, 2.638, 11.171], [10.16, 4.665, 7.442], [0.708, 8.92, 3.344], [1.318, 1.736, 1.987], [10.884, 3.905, 9.717], [7.336, 4.715, 1.413], [1.907, 8.3, 7.35], [9.007, 2.618, 0.221], [1.753, 5.617, 6.798], [5.466, 3.262, 5.41], [0.795, 4.357, 0.711], [0.802, 9.172, 9.629], [3.285, 8.116, 2.196], [3.059, 3.55, 3.289], [10.794, 9.976, 7.402], [5.612, 5.948, 9.512], [8.051, 6.216, 10.82], [6.505, 0.395, 5.159], [3.874, 1.145, 4.731], [4.048, 5.978, 4.896], [10.456, 7.608, 1.267]], "Ta": [[6.466, 5.026, 10.956], [0.592, 4.704, 8.101], [8.706, 3.422, 1.966], [0.034, 8.199, 8.076], [2.841, 1.615, 3.17]]}}, "run_times": ["melt and quench on the learned potential PET-MAD-S 1.6 (with VASP's single points, to correct its pressure), 6 runs (100 atoms): 7,622 to 12,907 s each on 4 vCPUs (AMD EPYC).", "r²SCAN+rVV10 relaxation in VASP, 6 runs (100 atoms): 315 to 1,839 s each on 16 vCPUs (AMD EPYC, Intel Xeon).", "r²SCAN response to a field in VASP, 4 runs (100 atoms): 1,357 to 3,608 s each on 16 vCPUs (AMD EPYC, Intel Xeon).", "r²SCAN+rVV10 force constants in VASP, 4 runs (100 atoms): 641 to 1,979 s each on 16 vCPUs (AMD EPYC, Intel Xeon).", "r²SCAN+rVV10 elastic constants in VASP, 5 runs (100 atoms): 1,495 to 2,556 s each on 16 vCPUs (AMD EPYC, Intel Xeon).", "HSE06 levels in VASP, 4 runs (100 atoms): 283 to 1,109 s each on 16 vCPUs (AMD EPYC, Intel Xeon).", "r²SCAN optical spectrum in VASP, 4 runs (100 atoms): 872 to 987 s each on 16 vCPUs (AMD EPYC, Intel Xeon).", "r²SCAN+rVV10 elastic constants in VASP, with no result: 1,676 s on 16 vCPUs (AMD EPYC)."]}